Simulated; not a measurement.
{"formula": "C6H18CoHgN4S5Sb2", "space_group": "P-1", "property": "magnetic ground state among collinear orders", "method": {"name": "r²SCAN+rVV10", "program": "dft", "known_error": "On insulators without a U in our tests, it told rightly whether a magnet has a net moment or is an antiferromagnet in 124 of 135, missed measured ordered moments by 0.4 μB on average, and gave an order to 9 of 22 that really have none. Its competing phases and elements may have used any of our builds. Put on one zero, their energies agreed within 0.13 meV per atom in nine of ten, but about one magnetic run in fifty ended in another state."}, "notes": ["The moments are spins alone, and a site's is that within a sphere whose radius is about 0.4 of its atom's shortest bond.", "A label such as N3 counts that element's sites, in the structure's order.", "The values with spin–orbit coupling rest on a further run, with no atom moved and the spins started along c. All the others leave it out.", "Without a U, the gap in r²SCAN+rVV10 of a compound with moments on an open d shell can be several times too narrow."], "caution": "Some of these results are doubtful; see the notes after them.", "values": {"magnetic_order": "antiferromagnetic", "kind_of_order_is_decided_in_this_method": true, "net_moment_μB_per_formula_unit": 0.0, "site_moments_μB": {"N3": [0.05, -0.05], "Co": [2.41, -2.41], "S3": [0.04, -0.04]}, "with_spin_orbit": {"sizes_of_spin_moments_μB": {"Co": 2.41}}, "without_it_on_the_same_k_points": {"sizes_of_spin_moments_μB": {"Co": 2.41}}, "list_of_orders": [{"order": "spins opposed in all of the Co–Co pairs at 5.43 Å, all at 6.97 Å, none at 8.56 Å and all at 8.91 Å", "energy_meV_per_magnetic_atom": -1.5}, {"order": "the ground state's order (spins opposed in all of the Co–Co pairs at 5.43 Å, all at 6.97 Å, all at 8.56 Å and all at 8.91 Å)", "energy_meV_per_magnetic_atom": -1.4}, {"order": "spins opposed in all of the Co–Co pairs at 5.43 Å, all at 6.97 Å, all at 8.56 Å and none at 8.91 Å", "energy_meV_per_magnetic_atom": -1.4}, {"order": "spins opposed in all of the Co–Co pairs at 5.43 Å, all at 6.97 Å, none at 8.56 Å and none at 8.91 Å", "energy_meV_per_magnetic_atom": -1.4}, {"order": "parallel spins", "energy_meV_per_magnetic_atom": 0}]}, "structure": {"cell": {"a": 7.325, "b": 10.376, "c": 12.273, "alpha": 69.37, "beta": 78.31, "gamma": 86.62}, "sites": [["N", "2i", 0.0089, 0.2653, 0.2831], ["N", "2i", 0.1492, 0.9547, 0.2576], ["N", "2i", 0.2171, 0.2146, 0.0853], ["N", "2i", 0.4833, 0.2208, 0.2146], ["H", "2i", -0.0064, 0.106, 0.0744], ["H", "2i", 0.0073, 0.9391, 0.282], ["H", "2i", 0.0396, 0.358, -0.0146], ["H", "2i", 0.054, 0.3534, 0.2899], ["H", "2i", 0.0923, 0.7768, 0.6436], ["H", "2i", 0.1605, 0.6102, 0.8356], ["H", "2i", 0.1485, 0.787, 0.8185], ["H", "2i", 0.151, 0.8822, 0.1145], ["H", "2i", 0.1698, 0.4223, 0.0627], ["H", "2i", 0.1916, 0.119, 0.9612], ["H", "2i", 0.2064, 0.8698, 0.3106], ["H", "2i", 0.3601, 0.9578, 0.115], ["H", "2i", 0.3494, 0.6608, 0.9527], ["H", "2i", 0.4151, 0.3259, 0.931], ["H", "2i", 0.4287, 0.8609, 0.7799], ["H", "2i", 0.4402, 0.4133, 0.0948], ["H", "2i", 0.4839, 0.1618, 0.0171], ["H", "2i", 0.4791, 0.7282, 0.7354], ["Hg", "2i", 0.1688, 0.3391, 0.7212], ["Co", "2i", 0.2226, 0.1284, 0.2863], ["Sb", "2i", 0.2934, 0.5747, 0.3722], ["Sb", "2i", 0.4323, 0.1759, 0.5286], ["C", "2i", 0.0674, 0.6983, 0.8259], ["C", "2i", 0.092, 0.3327, 0.0683], ["C", "2i", 0.146, 0.104, 0.0559], ["C", "2i", 0.2082, 0.9662, 0.1321], ["C", "2i", 0.4096, 0.2547, 0.0223], ["C", "2i", 0.4956, 0.6832, 0.9088], ["S", "2i", 0.1529, 0.603, 0.2001], ["S", "2i", 0.1462, 0.3487, 0.4963], ["S", "2i", 0.2591, 0.0142, 0.4811], ["S", "2i", 0.3222, 0.0993, 0.7433], ["S", "2i", 0.4132, 0.5141, 0.6997]], "relaxed_in": "r²SCAN+rVV10", "starting_structure": "a measured one from the Crystallography Open Database"}, "ground_state": {"method": "r²SCAN+rVV10", "program": "dft", "energy_above_hull_meV_per_atom": 88}, "notes_on_the_results": {"notes": ["By their coarse meshes of k-points, the list's energies can be several meV off.", "Spins are opposed in all of the Co–Co pairs at 5.43 Å and in all at 6.97 Å. The spins form alternating (001) layers, 4.8 to 6.5 Å apart.", "This is the lowest state found from 17 collinear starts. The list's distances and energies, per Co, are from rougher runs with fewer k-points, on the structure relaxed from parallel spins. With the full k-points, and relaxed only where that promised a gain, this state lies 1.4 meV per Co below parallel spins. Relaxing this order promised next to no gain, so its structure is the one to which the parallel start relaxed. The order that is lowest in the list has no final run to set against this one, so the pattern of the opposed spins is in doubt. The list leaves out further states, from −1.2 up."]}}